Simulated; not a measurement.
{"series": "A molecule breaks one of a surface atom's bonds (the etchant: H₂O; the proton's relay: none; the surface: β-Si₃N₄(0001) with 6.0 OH and 6.0 NH per nm²; the site: 1; the bond: to *N (a back bond); the atom's bonds to the solid: 3)", "what_changes": "the atom's end groups", "about": "These values are gathered from the members' own records, and the series may have further members that aren't given here. A pair of members is compared in the methods that have both. The methods disagree on it if two put it in opposite orders, each by more than any stated margin, and it's otherwise too close to tell if one is within that margin. Signs are counted likewise. A percentage is null where the mean size is within the margin. Agreement between methods doesn't show that they're right.", "quantities": [{"quantity": "the adsorption energy, in eV", "methods_and_checks": ["Plane-wave PAW DFT on slabs in VASP 6.6.1, with no zero-point terms. A learned potential proposed the structures, r²SCAN+rVV10 converged them, and any other method is a single point on those. Where 17 saddles from the same search were set against experiments, mostly for small molecules on silicon and metals, r²SCAN+rVV10's energy from the gas was off by 0.38 eV on average (70% of their mean size), and too low in 16. Against seven measured activation energies of eliminations from silanes, halodisilanes and germanes in the gas, r²SCAN+rVV10 with zero-point terms was off by 0.18 eV on average (8%), and missed our mark on the changes between like reactions (0.28 eV off, or about 100% of their mean size). On those molecules ωB97M-V (7%) and CCSD(T) (5%) met our marks. The highest step of one atom's removal didn't predict the measured activation energies of eight whole etches of Si and SiO₂, and missed our mark. Three of those, all by halogens or their atoms, had a stage for which no path to a stable product was found, and the other five were off by 0.8 eV on average (about 80%). These checks, and any counts of repeated searches, are from calculations in our DFT code, another code. The quickest 26 of 28 steps that were searched afresh in both codes had the same sort of outcome, though in one a search found only a part of the path. Their r²SCAN+rVV10 barriers and other energies differed by a mean 0.018 eV (under 2%), and by at most 0.05 eV but for two reaction energies (0.13 and 0.28 eV), whose searches probably found different products. The other 2 weren't compared. RPBE has no dispersion term, so can put a state that dispersion binds, as it does a large adsorbed molecule, far too high. The methods' agreement is therefore also counted without it. A value “on a cluster” is a hybrid's on the slab, corrected to the named method on a cluster that is cut from it, and so isn't independent of that hybrid's."], "members": [{"member": "(OH)", "note": "Its own record lists a doubt.", "r²SCAN+rVV10": -0.64, "CCSD(T) on a cluster": -0.55, "HSE06-D3(BJ)": -0.58, "rev-vdW-DF2": -0.58, "RPBE": -0.23, "ωB97M-V on a cluster": -0.57}, {"member": "F", "note": "Its own record lists a doubt. Its path starts with one bond already parted, for which no saddle was located.", "r²SCAN+rVV10": -0.58, "CCSD(T) on a cluster": -0.51, "HSE06-D3(BJ)": -0.53, "rev-vdW-DF2": -0.52, "RPBE": -0.17, "ωB97M-V on a cluster": -0.52}], "agreement": {"margin": 0.03, "all methods but CCSD(T) on a cluster and RPBE and ωB97M-V on a cluster": {"on_each_member's_sign": {"agree": 2, "disagree": 0}, "on_each_pair's_order": {"agree": 1, "disagree": 0}}, "all methods": {"on_each_member's_sign": {"agree": 2, "disagree": 0}, "on_each_pair's_order": {"agree": 1, "disagree": 0}}, "HSE06-D3(BJ) against r²SCAN+rVV10": {"on_each_member's_sign": {"agree": 2, "disagree": 0}, "on_each_pair's_order": {"agree": 1, "disagree": 0}, "mean_difference": 0.055, "mean_absolute_difference_as_percent_of_the_mean_size": 9.0, "mean_absolute_difference_in_changes_between_members_as_percent_of_their_mean_size": 16.7}, "rev-vdW-DF2 against r²SCAN+rVV10": {"on_each_member's_sign": {"agree": 2, "disagree": 0}, "on_each_pair's_order": {"agree": 1, "disagree": 0}, "mean_difference": 0.06, "mean_absolute_difference_as_percent_of_the_mean_size": 9.8, "mean_absolute_difference_in_changes_between_members_as_percent_of_their_mean_size": 0.0}, "CCSD(T) on a cluster against r²SCAN+rVV10": {"on_each_member's_sign": {"agree": 2, "disagree": 0}, "on_each_pair's_order": {"agree": 1, "disagree": 0}, "mean_difference": 0.08, "mean_absolute_difference_as_percent_of_the_mean_size": 13.1, "mean_absolute_difference_in_changes_between_members_as_percent_of_their_mean_size": 33.3}, "RPBE against r²SCAN+rVV10": {"on_each_member's_sign": {"agree": 2, "disagree": 0}, "on_each_pair's_order": {"agree": 1, "disagree": 0}, "mean_difference": 0.41, "mean_absolute_difference_as_percent_of_the_mean_size": 67.2, "mean_absolute_difference_in_changes_between_members_as_percent_of_their_mean_size": 0.0}, "ωB97M-V on a cluster against r²SCAN+rVV10": {"on_each_member's_sign": {"agree": 2, "disagree": 0}, "on_each_pair's_order": {"agree": 1, "disagree": 0}, "mean_difference": 0.065, "mean_absolute_difference_as_percent_of_the_mean_size": 10.7, "mean_absolute_difference_in_changes_between_members_as_percent_of_their_mean_size": 16.7}}}, {"quantity": "the reaction energy, in eV", "methods_and_checks": ["Plane-wave PAW DFT on slabs in VASP 6.6.1, with no zero-point terms. A learned potential proposed the structures, r²SCAN+rVV10 converged them, and any other method is a single point on those. Where 17 saddles from the same search were set against experiments, mostly for small molecules on silicon and metals, r²SCAN+rVV10's energy from the gas was off by 0.38 eV on average (70% of their mean size), and too low in 16. Against seven measured activation energies of eliminations from silanes, halodisilanes and germanes in the gas, r²SCAN+rVV10 with zero-point terms was off by 0.18 eV on average (8%), and missed our mark on the changes between like reactions (0.28 eV off, or about 100% of their mean size). On those molecules ωB97M-V (7%) and CCSD(T) (5%) met our marks. The highest step of one atom's removal didn't predict the measured activation energies of eight whole etches of Si and SiO₂, and missed our mark. Three of those, all by halogens or their atoms, had a stage for which no path to a stable product was found, and the other five were off by 0.8 eV on average (about 80%). These checks, and any counts of repeated searches, are from calculations in our DFT code, another code. The quickest 26 of 28 steps that were searched afresh in both codes had the same sort of outcome, though in one a search found only a part of the path. Their r²SCAN+rVV10 barriers and other energies differed by a mean 0.018 eV (under 2%), and by at most 0.05 eV but for two reaction energies (0.13 and 0.28 eV), whose searches probably found different products. The other 2 weren't compared. RPBE has no dispersion term, so can put a state that dispersion binds, as it does a large adsorbed molecule, far too high. The methods' agreement is therefore also counted without it. A value “on a cluster” is a hybrid's on the slab, corrected to the named method on a cluster that is cut from it, and so isn't independent of that hybrid's."], "members": [{"member": "(OH)", "note": "Its own record lists a doubt. It's to the lowest product found, which is at another bond or site than the path. The path's own is +0.49 eV in r²SCAN+rVV10.", "r²SCAN+rVV10": -0.04, "HSE06-D3(BJ)": 0.11, "rev-vdW-DF2": 0.07, "RPBE": 0.43}, {"member": "F", "note": "Its own record lists a doubt. It's to the lowest product found, which is at another bond or site than the path. The path's own is +0.37 eV in r²SCAN+rVV10. ", "r²SCAN+rVV10": -0.05, "HSE06-D3(BJ)": 0.09, "rev-vdW-DF2": 0.06, "RPBE": 0.46}], "agreement": {"margin": 0.03, "all methods but RPBE": {"on_each_member's_sign": {"agree": 0, "disagree": 2}, "on_each_pair's_order": {"agree": 0, "disagree": 0, "too_close_to_tell": 1}}, "all methods": {"on_each_member's_sign": {"agree": 0, "disagree": 2}, "on_each_pair's_order": {"agree": 0, "disagree": 0, "too_close_to_tell": 1}}, "HSE06-D3(BJ) against r²SCAN+rVV10": {"on_each_member's_sign": {"agree": 0, "disagree": 2}, "on_each_pair's_order": {"agree": 0, "disagree": 0, "too_close_to_tell": 1}, "mean_difference": 0.145, "mean_absolute_difference_as_percent_of_the_mean_size": 322.2, "mean_absolute_difference_in_changes_between_members_as_percent_of_their_mean_size": null}, "rev-vdW-DF2 against r²SCAN+rVV10": {"on_each_member's_sign": {"agree": 0, "disagree": 2}, "on_each_pair's_order": {"agree": 0, "disagree": 0, "too_close_to_tell": 1}, "mean_difference": 0.11, "mean_absolute_difference_as_percent_of_the_mean_size": 244.4, "mean_absolute_difference_in_changes_between_members_as_percent_of_their_mean_size": null}, "RPBE against r²SCAN+rVV10": {"on_each_member's_sign": {"agree": 0, "disagree": 2}, "on_each_pair's_order": {"agree": 0, "disagree": 0, "too_close_to_tell": 1}, "mean_difference": 0.49, "mean_absolute_difference_as_percent_of_the_mean_size": 1088.9, "mean_absolute_difference_in_changes_between_members_as_percent_of_their_mean_size": null}}}]}